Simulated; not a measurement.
{"formula": "MnZn3", "space_group": "Pm-3m", "property": "shifts of the vibrations at Γ with pressure", "method": {"name": "harmonic modes at Γ, from force constants by displacements in r²SCAN, in cells with 2% less and more volume, with the shape and atoms relaxed, in the same magnetic order", "program": "The DFT code, with our own scripts for the modes and their slopes", "known_error": "In our only test on a metal, Sb, the slope was nearly twice the measured one, while in 14 insulators without moments, half of 62 measured slopes, all under 10 cm⁻¹ per GPa, were met within 0.4."}, "notes": ["A Grüneisen parameter is −d ln ν/d ln V, and a slope is that times the frequency over the bulk modulus, both at zero pressure and 0 K.", "In our tests, two codes' Grüneisen parameters differed by up to 0.15 for lines above 170 cm⁻¹, and mostly by up to 0.4 for those from 90 to 150, and none under 90 was compared. For a line near 90 cm⁻¹ that pressure softens fast, they were −5.9 and −4.4.", "In our tests on 20 non-magnetic metals in r²SCAN, 1.5 times the k-points along each axis changed the highest line's Grüneisen parameter by 3% or less in 18, and by 10 and 14% in the other two.", "The magnetic order lowers the symmetry, and so splits some lines. Their means are given.", "The k-points can move a metal's low modes far: in our tests a denser mesh raised one by half in one metal, and made a large imaginary one real in another.", "The remaining notes are on the crystal's structure and ground state.", "r²SCAN can give a metal moments that are too large, or that the real one lacks, and can choose the wrong order."], "caution": "Some of these results are doubtful; see the notes after them.", "values": {"highest_mode_slope_cm-1_per_GPa": 4.9, "highest_mode_gruneisen_parameter": 1.98, "least_gruneisen_parameter_of_modes_from_50_cm-1": 1.98, "modes": [{"frequency_cm-1": 149, "symmetry": "T2u", "allowed_in": "neither Raman nor infrared", "gruneisen_parameter": 2.0, "slope_cm-1_per_GPa": 3.1, "kinetic_energy_and_motion": "Zn 100%"}, {"frequency_cm-1": 163, "symmetry": "T1u", "allowed_in": "infrared", "gruneisen_parameter": 2.0, "slope_cm-1_per_GPa": 3.4, "kinetic_energy_and_motion": "Zn 77%, Mn 23%"}, {"frequency_cm-1": 235, "symmetry": "T1u", "allowed_in": "infrared", "gruneisen_parameter": 1.98, "slope_cm-1_per_GPa": 4.9, "kinetic_energy_and_motion": "Mn 55%, Zn 45%"}], "bulk_modulus_GPa": 95}, "structure": {"cell": {"a": 3.809}, "sites": [["Mn", "1a", 0, 0, 0], ["Zn", "3c", 0, 0.5, 0.5]], "relaxed_in": "r²SCAN", "starting_structure": "a measured one from the Crystallography Open Database"}, "ground_state": {"method": "r²SCAN", "program": "dft", "energy_above_hull_meV_per_atom": 0, "magnetic_order": "antiferromagnetic"}, "notes_on_the_results": {"notes": ["If it's really a metal, free electrons largely hide the infrared lines.", "A separate calculation of its harmonic spectrum, by frozen waves, found no imaginary mode at its own wavevectors.", "The remaining notes are on the crystal's structure and ground state.", "In its magnetic order, a distortion strains the crystal by up to 0.4%, which is averaged out in the structure that is given."]}, "run_times": {"this_property": ["r²SCAN relaxation in a fixed cell, 7 runs (8 atoms, 784 k-points, spin-polarised, 1 step): 7 to 11 s each on 16 vCPUs (AMD EPYC), summing to 65 s.", "r²SCAN finite-difference Γ-point phonons with their ground state, 3 runs (8 atoms, 784 k-points, spin-polarised): 3.9 to 4.9 min each on 16 vCPUs, summing to 14 min.", "Together these used 3.9 vCPU-hours."]}}